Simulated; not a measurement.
{"formula": "Rb2S2", "space_group": "Immm", "property": "dielectric response", "method": {"name": "r²SCAN perturbation theory for the field, and r²SCAN+rVV10 finite displacements for the vibrations, at 0 K", "program": "dft", "known_error": "In our tests against measurements, in r²SCAN, electronic permittivities of main-group and closed-shell compounds were typically 4% too high (65 crystals), and static ones under 20 were 4% off (85, mostly measured at room temperature)."}, "notes": ["The indices and the reflectance, at normal incidence, hold well below the gap and above the vibrations, and the polarisability is by Clausius and Mossotti's relation. A single permittivity is a mean over directions, and the single index and the reflectance follow from the mean electronic permittivity. The principal indices are listed lowest first, and the birefringence is their spread.", "Tensors have x along a and y in the plane of a and b, and a Born tensor is that of the atom at its site's listed position, with a row for each direction of the field.", "The listed frequencies are harmonic, at Γ and transverse, with each degenerate set given once. Stability away from Γ wasn't calculated.", "The remaining notes are on the crystal's structure and ground state.", "A real form can lie above another if it is made at high pressure or temperature. DFT can also misrank two forms, as r²SCAN puts rutile above anatase, and hcp Co above bcc.", "The gap in r²SCAN+rVV10 is typically 20 to 30% too narrow, by our tests."], "structure": {"cell": {"a": 4.942, "b": 6.856, "c": 8.585}, "sites": [["Rb", "4i", 0, 0, 0.2729], ["S", "4g", 0, 0.3453, 0]], "relaxed_in": "r²SCAN+rVV10", "starting_structure": "a calculated one from the Materials Project"}, "values": {"static_permittivity": 4.62, "electronic_permittivity": 2.78, "ionic_permittivity": 1.84, "refractive_index": 1.67, "principal_refractive_indices": [1.63, 1.637, 1.733], "birefringence": 0.103, "reflectance_below_the_gap": 0.063, "electronic_polarisability_Å3_per_formula_unit": 12.9, "static_permittivity_tensor": [[4.59, 0, 0], [0, 4.92, 0], [0, 0, 4.35]], "electronic_permittivity_tensor": [[2.68, 0, 0], [0, 3.0, 0], [0, 0, 2.66]], "born_charges_e": [{"site": "Rb", "mean": 1.09, "tensor": [[1.13, 0, 0], [0, 1.03, 0], [0, 0, 1.1]]}, {"site": "S", "mean": -1.09, "tensor": [[-1.13, 0, 0], [0, -1.03, 0], [0, 0, -1.1]]}], "infrared_active_frequencies_cm-1": [127, 139, 144], "permittivity_that_each_adds": [0.64, 0.64, 0.56], "other_optical_frequencies_cm-1": [64, 80, 89, 135, 139, 481], "highest_polar_longitudinal_frequency_cm-1": 184}, "ground_state": {"method": "r²SCAN+rVV10", "program": "dft", "energy_above_hull_meV_per_atom": 15, "magnetic_order": "none"}, "notes_on_the_results": {"notes": ["Of the 1.84 that the ions add to the mean permittivity, 0.64 comes from the vibration at 127 cm⁻¹ (kinetic energy 73% S and 27% Rb), 0.64 from that at 139 cm⁻¹ (73% S and 27% Rb) and 0.56 from that at 144 cm⁻¹ (73% S and 27% Rb). The polar vibrations' mean frequency, weighted by what each adds and taken over inverse squares, is 136 cm⁻¹.", "The lowest optical vibration's kinetic energy is 78% Rb and 22% S, and the highest one's 100% S.", "The structure's symmetry forbids piezoelectricity.", "The remaining notes are on the crystal's structure and ground state.", "The crystal lies 15 meV per atom above another structure of this formula, one built by analogy with a form of RbTe, in space group Pbam."]}, "run_times": {"this_property": ["r²SCAN+rVV10 finite-difference Γ-point phonons with their ground state (4 atoms, 96 k-points): 25 s on 16 vCPUs (Intel Xeon).", "r²SCAN DFPT permittivity and Born charges with their ground state (4 atoms, 96 k-points, further k-points of its own for the field's response): 15 s on 4 vCPUs (AMD EPYC).", "Together these used 7.7 vCPU-minutes."]}}